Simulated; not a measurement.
{"formula": "GeSe2", "space_group": "I-42d", "property": "shifts of the vibrations at Γ with pressure", "method": {"name": "harmonic modes at Γ, from force constants by displacements in r²SCAN+rVV10, in cells with 2% less and more volume, with the shape and atoms relaxed", "program": "The DFT code, with our own scripts for the modes and their slopes", "known_error": "In our tests on 14 insulators without moments, half of 62 measured slopes, all under 10 cm⁻¹ per GPa, were met within 0.4, and nine in ten within 1.1."}, "notes": ["A Grüneisen parameter is −d ln ν/d ln V, and a slope is that times the frequency over the bulk modulus, both at zero pressure and 0 K.", "In our tests, two codes' Grüneisen parameters differed by up to 0.15 for lines above 170 cm⁻¹, and mostly by up to 0.4 for those from 90 to 150, and none under 90 was compared. For a line near 90 cm⁻¹ that pressure softens fast, they were −5.9 and −4.4.", "Polar modes are taken at their transverse frequencies.", "The remaining notes are on the crystal's structure and ground state.", "The gap in r²SCAN+rVV10 is typically 20 to 30% too narrow, by our tests."], "values": {"highest_mode_slope_cm-1_per_GPa": 3.4, "highest_mode_gruneisen_parameter": 0.23, "least_gruneisen_parameter_of_modes_from_50_cm-1": -0.2, "modes": [{"frequency_cm-1": 61, "symmetry": "E", "allowed_in": "Raman and infrared", "gruneisen_parameter": 1.1, "slope_cm-1_per_GPa": 3.2, "kinetic_energy_and_motion": "Se 93%"}, {"frequency_cm-1": 93, "symmetry": "A2", "allowed_in": "neither Raman nor infrared", "gruneisen_parameter": 1.1, "slope_cm-1_per_GPa": 4.9, "kinetic_energy_and_motion": "Se 100%"}, {"frequency_cm-1": 105, "symmetry": "B2", "allowed_in": "Raman and infrared", "gruneisen_parameter": 0.6, "slope_cm-1_per_GPa": 3.1, "kinetic_energy_and_motion": "Se 74%, Ge 26%"}, {"frequency_cm-1": 113, "symmetry": "E", "allowed_in": "Raman and infrared", "gruneisen_parameter": -0.2, "slope_cm-1_per_GPa": -1.0, "kinetic_energy_and_motion": "Se 58%, Ge 42%"}, {"frequency_cm-1": 154, "symmetry": "B1", "allowed_in": "Raman", "gruneisen_parameter": 0.3, "slope_cm-1_per_GPa": 2.3, "kinetic_energy_and_motion": "Se 58%, Ge 42%"}, {"frequency_cm-1": 180, "symmetry": "A1", "allowed_in": "Raman", "gruneisen_parameter": 0.62, "slope_cm-1_per_GPa": 5.4, "kinetic_energy_and_motion": "Se 100%"}, {"frequency_cm-1": 210, "symmetry": "A2", "allowed_in": "neither Raman nor infrared", "gruneisen_parameter": 0.21, "slope_cm-1_per_GPa": 2.1, "kinetic_energy_and_motion": "Se 100%"}, {"frequency_cm-1": 248, "symmetry": "B2", "allowed_in": "Raman and infrared", "gruneisen_parameter": 0.4, "slope_cm-1_per_GPa": 4.8, "kinetic_energy_and_motion": "Se 58%, Ge 42%; stretches Ge–Se"}, {"frequency_cm-1": 265, "symmetry": "E", "allowed_in": "Raman and infrared", "gruneisen_parameter": 0.19, "slope_cm-1_per_GPa": 2.4, "kinetic_energy_and_motion": "Ge 56%, Se 44%; stretches Ge–Se"}, {"frequency_cm-1": 266, "symmetry": "B1", "allowed_in": "Raman", "gruneisen_parameter": 0.49, "slope_cm-1_per_GPa": 6.4, "kinetic_energy_and_motion": "Ge 58%, Se 42%; stretches Ge–Se"}, {"frequency_cm-1": 296, "symmetry": "E", "allowed_in": "Raman and infrared", "gruneisen_parameter": 0.23, "slope_cm-1_per_GPa": 3.4, "kinetic_energy_and_motion": "Ge 64%, Se 36%; stretches Ge–Se"}], "bulk_modulus_GPa": 20, "percent_change_of_axes_for_1_percent_of_volume": {"a": 0.66, "c": -0.32}}, "structure": {"cell": {"a": 5.798, "c": 9.629}, "sites": [["Ge", "4a", 0, 0, 0], ["Se", "8d", 0.2474, 0.25, 0.125]], "relaxed_in": "r²SCAN+rVV10", "starting_structure": "a calculated one from the Materials Project"}, "ground_state": {"method": "r²SCAN+rVV10", "program": "dft", "energy_above_hull_meV_per_atom": 0, "magnetic_order": "none"}, "notes_on_the_results": {"notes": ["A separate calculation of its harmonic spectrum, by frozen waves, found no imaginary mode at its own wavevectors."]}, "run_times": {"this_property": ["r²SCAN+rVV10 relaxation in a fixed cell, 7 runs (6 atoms, 245 k-points): from 38 s (1 step) to 75 s (3 steps) on 4 vCPUs, summing to 6.2 min.", "r²SCAN+rVV10 finite-difference Γ-point phonons with their ground state, 3 runs (6 atoms, 5×5×5 k-mesh): 59 s to 1.7 min each on 16 vCPUs, summing to 3.7 min.", "Together these used 84 vCPU-minutes."]}}